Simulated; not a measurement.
{"formula": "Zn4P6N12Te", "space_group": "I-43m", "property": "orbital make-up of the electronic states", "method": {"name": "r²SCAN, with Löwdin's projections of the states", "program": "our DFT code", "known_error": "In our tests on 61 crystals, our DFT code and VASP agreed within 0.05 eV on a centre and 1 point on a share nine times in ten, but another choice of orbitals often changes a share by 10 to 60% of itself, and typically moves a centre by 0.1 eV, or by 0.3 for an early metal's d and 0.7 for a metal's p."}, "notes": ["Our DFT code projects the states on free atoms' orbitals, made orthogonal by Löwdin's method, and our own script averages over energy, so counts and shares are approximate.", "A shell's centre is the mean energy of the middle 80% of its filled states, over all its element's atoms, and its marks are the means around their 10% and 90% points. Its count includes its share of the bonds, so a formally empty shell has one too.", "What a shell has below the lowest energy that is counted, as in the 2s bands of N, O and F, is left out, so its count can be short.", "In our tests against measurement (in arXiv:1505.05245 and arXiv:2007.11150), r²SCAN put the d states of Zn and Cd 1.6 to 3.2 eV too high.", "Energies are from the valence-band top, and states are counted down to −12 eV, or −17 for Zn 3d and Te 5s. A shell may have gaps between its marks, so its centre is a mean and needn't be a level. Weight in a distant band can pull a mark far out, and the centre too.", "The shares of the highest filled and the lowest empty state are means over any states that are degenerate with them. Those within 0.3 eV can differ, since a flatter band nearby can outweigh that state.", "These states are calculated without spin–orbit coupling, which would split Te 5p.", "The remaining notes are on the crystal's structure and ground state.", "The gap in r²SCAN is typically 20 to 30% too narrow, by our tests.", "With spin–orbit coupling a gap in r²SCAN is usually too narrow, so it needn't be nearer the real one than the gap without."], "caution": "Some of these results are doubtful; see the notes after them.", "values": {"filled_shells": {"Zn 3d": {"electrons_per_atom": 10.0, "centre_eV": -5.1, "lower_mark_eV": -5.9, "upper_mark_eV": -3.5}, "P 3p": {"electrons_per_atom": 1.4, "centre_eV": -6.84, "lower_mark_eV": -10.0, "upper_mark_eV": -2.6}, "N 2p": {"electrons_per_atom": 4.5, "centre_eV": -3.67, "lower_mark_eV": -8.5, "upper_mark_eV": -0.6}, "Te 5s": {"electrons_per_atom": 1.8, "centre_eV": -9.9, "lower_mark_eV": -10.0, "upper_mark_eV": -7.2}, "Te 5p": {"electrons_per_atom": 5.1, "centre_eV": -0.91, "lower_mark_eV": -4.0, "upper_mark_eV": -0.1}}, "shares_within_0.3_eV_of_the_valence_band_top_percent": {"N 2p": 49, "Te 5p": 37, "Zn 3d": 6, "P 3p": 1, "the rest": 7}, "shares_within_0.3_eV_of_the_conduction_band_bottom_percent": {"P 3p": 29, "Te 5p": 5, "N 2p": 4, "Te 5s": 1, "the rest": 60}, "shares_of_the_highest_filled_state_percent": {"Te 5p": 48, "N 2p": 37, "Zn 3d": 7, "the rest": 8}, "shares_of_the_lowest_empty_state_percent": {"P 3p": 29, "Te 5p": 4, "N 2p": 2, "Te 5s": 2, "the rest": 63}}, "structure": {"cell": {"a": 8.3}, "sites": [["Zn", "8c", 0.1804, 0.1804, 0.1804], ["P", "12d", 0.25, 0.5, 0], ["N", "24g", 0.1423, 0.1423, 0.4172], ["Te", "2a", 0, 0, 0]], "relaxed_in": "r²SCAN", "starting_structure": "a guess, made by putting other elements into another crystal's structure, and relaxing or resizing it with learned potentials"}, "ground_state": {"method": "r²SCAN", "program": "our DFT code", "energy_above_hull_meV_per_atom": 0, "magnetic_order": "none"}, "notes_on_the_results": {"notes": ["The rest of the states lies in shells that aren't named, such as most elements' outer s, or in no orbital, as between the atoms. At the conduction-band bottom it is so large that the named shells are a poor description. Most metals' empty p shells aren't projected on, so their neighbours' counts and shares take in part of that weight."]}, "run_times": {"this_property": ["Our DFT code, r²SCAN single point with density of states (23 atoms, 5×5×5 k-mesh, 10×10×10 k-mesh for the density of states): 33 s on 16 vCPUs (AMD EPYC)."]}}